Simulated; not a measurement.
{"material": "amorphous Hf₀.₆Mg₀.₄O₁.₆ on Si", "family": "amorphous insulators on silicon, germanium and other cubic channels", "design": {"channel": "Si", "host": "Hf", "guest": "Mg", "share": 0.4, "nitrogen": 0}, "what": "one periodic stack of amorphous Hf₀.₆Mg₀.₄O₁.₆ and Si(001), with two interfaces", "formula": "Hf27Mg18O88Si88", "method": "A stack is periodic, with two abrupt interfaces on Si(001), and has no native oxide, interlayer, hydrogen or fixed charge. The insulator has just enough extra anions to take the electrons of the faces' cut bonds. The insulator was melted and quenched between the faces by the learned potential PET-MAD, with every mass set to 25 u, under restraints that keep the channel whole, its back bonds free of anions, the anions apart and the film unpolarised. Then r²SCAN relaxed it for up to about eight steps at one k-point, with the channel's inner planes held, and lined up the two sides by the potentials at their atoms. The insulator's edges are medians over 6 cells of the glass alone, which PET-MAD quenched and r²SCAN relaxed. They are from PBE0 with 1/ε∞ of exact exchange, in one snapshot of PET-MAD's zero-point and 300 K vibrations. The channel's edges are HSE06's at r²SCAN's lattice, with the valence edge raised as spin–orbit coupling raises r²SCAN's. The code is our DFT code, but for the channel's lattice and spin–orbit shift and the glass's ε∞, which are VASP's.", "check_against_measurements": {"summary": "This method failed its check, against internal photoemission from one group on 12 channels and photoemission from seven groups on silicon. Between channels, a change in the insulator's conduction edge over the channel's valence edge was 0.68 eV off (root mean square), where 0.5 was allowed and predicting no change gives 0.70. A change of insulator was 0.69 eV off for electrons, against 0.64, and 0.87 for holes, against 0.92. Without silica, both were about twice as far off as predicting no change. Against internal photoemission, the conduction edges of insulators other than silica lay 0.5 eV too low on silicon, on average, and 0.5 eV too high on germanium. Barriers for holes were 0.7 eV too high on average, and Al₂O₃'s and HfO₂'s on silicon 0.9 to 2.3 eV too high. Nine of the alloy channels weren't compared, SiGe among them. The channel's gap, which the barrier for electrons subtracts, is unchecked, as are the density, the permittivity and the bonds.", "properties": {}}, "caveats": ["The potential feels no long-range field, and it sets where the ions near the interface end up, and so the interface's dipole. Melting eight pairs again in r²SCAN moved their mean barriers by up to 0.7 eV, and the standard errors leave that out.", "A stack has a gap if r²SCAN gives it over 0.3 eV at its one k-point. The others are averaged in, and the mean is unsound if they are the majority.", "By our own rule, a cell is partly crystallised if its cations' strongest Bragg peak is over half a perfect crystal's. Glassy ones have 0.15 to 0.4 of it, and some lie between.", "The hybrid's gaps of these glasses can miss those of real films by about 2 eV either way. Silica's is 9.9 eV against a measured 8.9 (Afanas'ev and Stesmans, 2000)."], "against_photoemission": "This very pair wasn't compared. In the check's HfO₂ on Si, the insulator's conduction edge over the channel's valence edge is 0.65 eV below the median of 3 series of measurements (whose values span 0.1 eV), and the barrier for holes is 1.12 eV above the median of 6 series of measurements (whose values span 0.6 eV). In the check's Hf₀.₇Si₀.₃O₂ on Si, the insulator's conduction edge over the channel's valence edge is 0.37 eV below the median of 2 series of measurements (whose values span 0.5 eV), and the barrier for holes is 1.20 eV above the median of 2 series of measurements (whose values span 0.6 eV). In the check's Hf₀.₉Si₀.₁O₂ on Si, the insulator's conduction edge over the channel's valence edge is 0.25 eV below one group's measured value, and the barrier for holes is 0.63 eV above one group's measured value. This design may miss by another amount.", "this_stack": {"electron_barrier_ev": 1.38, "hole_barrier_ev": 3.742, "r2scan_gap_at_one_k_point_ev": 0.949}, "mean_of_all_stacks": {"electron_barrier_ev": 1.627, "hole_barrier_ev": 3.495, "percent_with_a_gap": 100.0}, "partly_crystallised": false, "strongest_bragg_peak_of_the_cations": 0.282, "mean_atom_of_the_channel_faces": {"bonds_to_insulator_anions": 2.062, "bonds_to_insulator_cations": 0.062, "bonds_along_the_face": 0.0, "share_with_under_four_bonds": 0.0}, "largest_force_left_ev_angstrom": 0.065, "quench_ps": 14.1, "structure_from_learned_potential": {"lattice_angstrom": [[10.88, 0.0, 0.0], [0.0, 10.88, 0.0], [0.0, 0.0, 29.582]], "sites_fractional": [["Si", 0.9781, 0.9875, 0.4546], ["Si", 0.2698, 0.3085, 0.4619], ["Si", 0.9729, 0.4925, 0.4708], ["Si", 0.2837, 0.7607, 0.4573], ["Si", 0.432, 0.9952, 0.4726], ["Si", 0.7764, 0.2716, 0.4683], ["Si", 0.5009, 0.4865, 0.4603], ["Si", 0.7543, 0.7957, 0.4558], ["Si", 0.1168, 0.3955, 0.4173], ["Si", 0.3631, 0.135, 0.4175], ["Si", 0.1334, 0.8766, 0.4154], ["Si", 0.3887, 0.6226, 0.4119], ["Si", 0.6344, 0.3695, 0.4171], ["Si", 0.8734, 0.1353, 0.4141], ["Si", 0.6093, 0.8968, 0.4112], ["Si", 0.8662, 0.6304, 0.4201], ["Si", 0.0044, 0.257, 0.3694], ["Si", 0.2493, 0.0051, 0.3682], ["Si", 0.0015, 0.7472, 0.3709], ["Si", 0.2506, 0.5045, 0.3682], ["Si", 0.5028, 0.2477, 0.3705], ["Si", 0.7494, 0.0057, 0.3675], ["Si", 0.5061, 0.7542, 0.3665], ["Si", 0.7516, 0.5018, 0.3701], ["Si", 0.125, 0.125, 0.3218], ["Si", 0.375, 0.375, 0.3218], ["Si", 0.125, 0.625, 0.3218], ["Si", 0.375, 0.875, 0.3218], ["Si", 0.625, 0.125, 0.3218], ["Si", 0.875, 0.375, 0.3218], ["Si", 0.625, 0.625, 0.3218], ["Si", 0.875, 0.875, 0.3218], ["Si", 0.0, 0.0, 0.2758], ["Si", 0.25, 0.25, 0.2758], ["Si", 0.0, 0.5, 0.2758], ["Si", 0.25, 0.75, 0.2758], ["Si", 0.5, 0.0, 0.2758], ["Si", 0.75, 0.25, 0.2758], ["Si", 0.5, 0.5, 0.2758], ["Si", 0.75, 0.75, 0.2758], ["Si", 0.125, 0.375, 0.2299], ["Si", 0.375, 0.125, 0.2299], ["Si", 0.125, 0.875, 0.2299], ["Si", 0.375, 0.625, 0.2299], ["Si", 0.625, 0.375, 0.2299], ["Si", 0.875, 0.125, 0.2299], ["Si", 0.625, 0.875, 0.2299], ["Si", 0.875, 0.625, 0.2299], ["Si", 0.0, 0.25, 0.1839], ["Si", 0.25, 0.0, 0.1839], ["Si", 0.0, 0.75, 0.1839], ["Si", 0.25, 0.5, 0.1839], ["Si", 0.5, 0.25, 0.1839], ["Si", 0.75, 0.0, 0.1839], ["Si", 0.5, 0.75, 0.1839], ["Si", 0.75, 0.5, 0.1839], ["Si", 0.125, 0.125, 0.1379], ["Si", 0.375, 0.375, 0.1379], ["Si", 0.125, 0.625, 0.1379], ["Si", 0.375, 0.875, 0.1379], ["Si", 0.625, 0.125, 0.1379], ["Si", 0.875, 0.375, 0.1379], ["Si", 0.625, 0.625, 0.1379], ["Si", 0.875, 0.875, 0.1379], ["Si", 0.0001, 0.9963, 0.0921], ["Si", 0.2585, 0.2447, 0.0924], ["Si", 0.9997, 0.4976, 0.0921], ["Si", 0.2565, 0.749, 0.0928], ["Si", 0.5027, 0.9925, 0.091], ["Si", 0.7507, 0.25, 0.0902], ["Si", 0.5049, 0.4925, 0.0911], ["Si", 0.7539, 0.7476, 0.0904], ["Si", 0.1332, 0.3732, 0.0501], ["Si", 0.3786, 0.1146, 0.0443], ["Si", 0.1262, 0.8676, 0.0476], ["Si", 0.3831, 0.6228, 0.048], ["Si", 0.6256, 0.3688, 0.0404], ["Si", 0.878, 0.1224, 0.0456], ["Si", 0.6242, 0.8651, 0.0433], ["Si", 0.8783, 0.6207, 0.0434], ["Si", 0.0308, 0.2313, 0.0051], ["Si", 0.2243, 0.0106, 0.0008], ["Si", 0.0334, 0.7198, 0.0003], ["Si", 0.242, 0.5136, 0.0049], ["Si", 0.5202, 0.2151, 0.9957], ["Si", 0.7357, 0.01, 0.0016], ["Si", 0.5226, 0.7133, 0.9964], ["Si", 0.7403, 0.5122, 0.996], ["O", 0.2687, 0.421, 0.8678], ["O", 0.5269, 0.9192, 0.5707], ["O", 0.2008, 0.3007, 0.6142], ["O", 0.1369, 0.4116, 0.6976], ["O", 0.08, 0.1844, 0.785], ["O", 0.9559, 0.6864, 0.6254], ["Mg", 0.5173, 0.5508, 0.6987], ["O", 0.7927, 0.4704, 0.9469], ["O", 0.7889, 0.4457, 0.86], ["O", 0.1364, 0.6139, 0.9893], ["Hf", 0.787, 0.5561, 0.6446], ["O", 0.9266, 0.2532, 0.7114], ["O", 0.0257, 0.9515, 0.8845], ["O", 0.9785, 0.8244, 0.5479], ["Hf", 0.8854, 0.5824, 0.8263], ["Mg", 0.4215, 0.0867, 0.8248], ["Hf", 0.3751, 0.2449, 0.6226], ["O", 0.7541, 0.6079, 0.5773], ["Hf", 0.8065, 0.7883, 0.5662], ["O", 0.1203, 0.6568, 0.7146], ["O", 0.7782, 0.9568, 0.9522], ["O", 0.6337, 0.1146, 0.98], ["Hf", 0.6243, 0.089, 0.5531], ["O", 0.218, 0.7071, 0.5022], ["O", 0.6559, 0.8823, 0.7866], ["Hf", 0.331, 0.9706, 0.5833], ["O", 0.2676, 0.6601, 0.7867], ["Hf", 0.9202, 0.3598, 0.9032], ["O", 0.51, 0.9652, 0.9059], ["O", 0.9397, 0.4393, 0.6396], ["O", 0.7017, 0.7694, 0.5084], ["O", 0.461, 0.6614, 0.5685], ["Hf", 0.1333, 0.7909, 0.7618], ["O", 0.4176, 0.4086, 0.5876], ["O", 0.0208, 0.5029, 0.8725], ["O", 0.5918, 0.9124, 0.7069], ["O", 0.5702, 0.5282, 0.5065], ["O", 0.3494, 0.2386, 0.7892], ["O", 0.7383, 0.8271, 0.6289], ["O", 0.8365, 0.9653, 0.7144], ["O", 0.346, 0.5825, 0.6781], ["Hf", 0.3503, 0.6795, 0.62], ["Mg", 0.3932, 0.3884, 0.9152], ["O", 0.4487, 0.1544, 0.5711], ["O", 0.0074, 0.7846, 0.9523], ["Mg", 0.5482, 0.5823, 0.7992], ["O", 0.5907, 0.5811, 0.6404], ["O", 0.5212, 0.6952, 0.7463], ["Hf", 0.574, 0.507, 0.5759], ["Hf", 0.5856, 0.9229, 0.6401], ["O", 0.8782, 0.3779, 0.49], ["O", 0.7311, 0.6403, 0.7952], ["O", 0.956, 0.9532, 0.6274], ["O", 0.265, 0.9582, 0.9507], ["Mg", 0.3711, 0.0843, 0.9219], ["Mg", 0.0498, 0.3499, 0.7533], ["O", 0.41, 0.8982, 0.8245], ["O", 0.5726, 0.1542, 0.8547], ["O", 0.9479, 0.2106, 0.5948], ["O", 0.4691, 0.2895, 0.6787], ["Mg", 0.0756, 0.5619, 0.6556], ["Hf", 0.9921, 0.0702, 0.736], ["Hf", 0.046, 0.28, 0.6515], ["Hf", 0.204, 0.2692, 0.8326], ["Hf", 0.1815, 0.5756, 0.8445], ["Hf", 0.1056, 0.6933, 0.5536], ["O", 0.2867, 0.8904, 0.7382], ["O", 0.2345, 0.8057, 0.5883], ["Hf", 0.9708, 0.0359, 0.5706], ["O", 0.2096, 0.2908, 0.5128], ["O", 0.9052, 0.4425, 0.777], ["O", 0.4144, 0.8405, 0.6424], ["O", 0.3252, 0.0135, 0.5126], ["O", 0.0224, 0.2326, 0.8669], ["Hf", 0.6719, 0.0595, 0.9032], ["O", 0.0207, 0.058, 0.5012], ["O", 0.3166, 0.4549, 0.9653], ["O", 0.0636, 0.8936, 0.7065], ["O", 0.7849, 0.9835, 0.5568], ["O", 0.6344, 0.6166, 0.9777], ["Hf", 0.694, 0.0354, 0.7511], ["Hf", 0.9616, 0.0641, 0.8399], ["Hf", 0.6492, 0.3212, 0.8563], ["O", 0.5535, 0.6919, 0.8588], ["O", 0.6304, 0.3495, 0.7886], ["O", 0.0313, 0.9495, 0.7896], ["Hf", 0.7845, 0.3382, 0.7444], ["O", 0.2929, 0.1442, 0.8683], ["Mg", 0.8846, 0.8515, 0.9108], ["O", 0.6647, 0.2023, 0.7192], ["O", 0.1109, 0.1295, 0.6874], ["O", 0.3838, 0.3993, 0.4757], ["O", 0.8094, 0.6814, 0.6966], ["Mg", 0.6517, 0.267, 0.6551], ["O", 0.7122, 0.4356, 0.6959], ["O", 0.0269, 0.5472, 0.5186], ["O", 0.4558, 0.233, 0.9462], ["O", 0.5626, 0.0368, 0.4933], ["O", 0.6979, 0.3761, 0.6021], ["O", 0.0388, 0.6834, 0.8106], ["Mg", 0.6782, 0.5779, 0.9039], ["O", 0.3371, 0.0656, 0.6423], ["Mg", 0.6976, 0.7446, 0.7418], ["O", 0.1596, 0.0458, 0.576], ["Mg", 0.1841, 0.1172, 0.5163], ["O", 0.5046, 0.0721, 0.7637], ["Hf", 0.2558, 0.5278, 0.7354], ["O", 0.7317, 0.2248, 0.5196], ["O", 0.7727, 0.2253, 0.8973], ["Hf", 0.4277, 0.8007, 0.8852], ["Mg", 0.1456, 0.8516, 0.9158], ["O", 0.4578, 0.7508, 0.9498], ["O", 0.7875, 0.9686, 0.8632], ["O", 0.1904, 0.5718, 0.5978], ["O", 0.4373, 0.4594, 0.7514], ["Hf", 0.9136, 0.827, 0.6704], ["Hf", 0.487, 0.2724, 0.7474], ["O", 0.8139, 0.7, 0.879], ["Mg", 0.2416, 0.415, 0.5629], ["O", 0.1708, 0.4369, 0.7904], ["Hf", 0.4601, 0.8704, 0.7599], ["O", 0.6353, 0.0968, 0.626], ["O", 0.8353, 0.1247, 0.7846], ["Mg", 0.5257, 0.7754, 0.5241], ["O", 0.2518, 0.7257, 0.8819], ["O", 0.8717, 0.8864, 0.4661], ["O", 0.5479, 0.4415, 0.8862], ["O", 0.4129, 0.8369, 0.4755], ["Mg", 0.8395, 0.3318, 0.5632], ["O", 0.1282, 0.1235, 0.9898], ["Mg", 0.2231, 0.9853, 0.6845], ["Mg", 0.7056, 0.7936, 0.839], ["O", 0.9831, 0.3037, 0.9612]]}, "structure_after_r2scan": {"lattice_angstrom": [[10.88, 0.0, 0.0], [0.0, 10.88, 0.0], [0.0, 0.0, 29.582]], "sites_fractional": [["Si", 0.9733, 0.9887, 0.4535], ["Si", 0.2619, 0.3095, 0.4603], ["Si", 0.969, 0.4931, 0.4687], ["Si", 0.2789, 0.7625, 0.4557], ["Si", 0.4273, 0.9973, 0.4708], ["Si", 0.7716, 0.2733, 0.4663], ["Si", 0.4955, 0.4857, 0.4585], ["Si", 0.7485, 0.7982, 0.4544], ["Si", 0.1122, 0.3981, 0.4156], ["Si", 0.3558, 0.1369, 0.4176], ["Si", 0.1295, 0.8782, 0.4148], ["Si", 0.3862, 0.625, 0.4111], ["Si", 0.6303, 0.3703, 0.4157], ["Si", 0.8701, 0.1362, 0.413], ["Si", 0.6027, 0.9017, 0.4107], ["Si", 0.861, 0.6323, 0.4199], ["Si", 0.0029, 0.2564, 0.3686], ["Si", 0.2484, 0.0042, 0.3677], ["Si", 0.9993, 0.7464, 0.3705], ["Si", 0.2504, 0.5046, 0.3675], ["Si", 0.4996, 0.2457, 0.3702], ["Si", 0.7483, 0.0037, 0.3668], ["Si", 0.5064, 0.7549, 0.366], ["Si", 0.7508, 0.501, 0.3692], ["Si", 0.125, 0.125, 0.3218], ["Si", 0.375, 0.375, 0.3218], ["Si", 0.125, 0.625, 0.3218], ["Si", 0.375, 0.875, 0.3218], ["Si", 0.625, 0.125, 0.3218], ["Si", 0.875, 0.375, 0.3218], ["Si", 0.625, 0.625, 0.3218], ["Si", 0.875, 0.875, 0.3218], ["Si", 0.0, 0.0, 0.2758], ["Si", 0.25, 0.25, 0.2758], ["Si", 0.0, 0.5, 0.2758], ["Si", 0.25, 0.75, 0.2758], ["Si", 0.5, 0.0, 0.2758], ["Si", 0.75, 0.25, 0.2758], ["Si", 0.5, 0.5, 0.2758], ["Si", 0.75, 0.75, 0.2758], ["Si", 0.125, 0.375, 0.2299], ["Si", 0.375, 0.125, 0.2299], ["Si", 0.125, 0.875, 0.2299], ["Si", 0.375, 0.625, 0.2299], ["Si", 0.625, 0.375, 0.2299], ["Si", 0.875, 0.125, 0.2299], ["Si", 0.625, 0.875, 0.2299], ["Si", 0.875, 0.625, 0.2299], ["Si", 0.0, 0.25, 0.1839], ["Si", 0.25, 0.0, 0.1839], ["Si", 0.0, 0.75, 0.1839], ["Si", 0.25, 0.5, 0.1839], ["Si", 0.5, 0.25, 0.1839], ["Si", 0.75, 0.0, 0.1839], ["Si", 0.5, 0.75, 0.1839], ["Si", 0.75, 0.5, 0.1839], ["Si", 0.125, 0.125, 0.1379], ["Si", 0.375, 0.375, 0.1379], ["Si", 0.125, 0.625, 0.1379], ["Si", 0.375, 0.875, 0.1379], ["Si", 0.625, 0.125, 0.1379], ["Si", 0.875, 0.375, 0.1379], ["Si", 0.625, 0.625, 0.1379], ["Si", 0.875, 0.875, 0.1379], ["Si", 0.999, 0.9973, 0.0919], ["Si", 0.2562, 0.246, 0.092], ["Si", 0.9989, 0.4978, 0.092], ["Si", 0.2556, 0.7499, 0.0926], ["Si", 0.5011, 0.9935, 0.0909], ["Si", 0.7499, 0.25, 0.0901], ["Si", 0.5033, 0.494, 0.0911], ["Si", 0.7524, 0.7483, 0.0905], ["Si", 0.1301, 0.3733, 0.0491], ["Si", 0.3752, 0.1145, 0.0437], ["Si", 0.1236, 0.8677, 0.0473], ["Si", 0.3797, 0.6224, 0.0475], ["Si", 0.6228, 0.3691, 0.0403], ["Si", 0.8758, 0.1223, 0.0449], ["Si", 0.6214, 0.8653, 0.0431], ["Si", 0.8755, 0.6208, 0.0433], ["Si", 0.0275, 0.2311, 0.0043], ["Si", 0.2201, 0.0107, 0.0002], ["Si", 0.0291, 0.7206, 0.0001], ["Si", 0.2372, 0.515, 0.0043], ["Si", 0.5161, 0.2166, 0.9957], ["Si", 0.7315, 0.0108, 0.0014], ["Si", 0.5189, 0.7145, 0.9964], ["Si", 0.7361, 0.5132, 0.9962], ["O", 0.261, 0.4246, 0.866], ["O", 0.5219, 0.9239, 0.5701], ["O", 0.1881, 0.3042, 0.6134], ["O", 0.124, 0.416, 0.6968], ["O", 0.0712, 0.1891, 0.7831], ["O", 0.9412, 0.689, 0.6252], ["Mg", 0.504, 0.5546, 0.6981], ["O", 0.7874, 0.4708, 0.9467], ["O", 0.7796, 0.4477, 0.8598], ["O", 0.1322, 0.6158, 0.9881], ["Hf", 0.7748, 0.5634, 0.6435], ["O", 0.9134, 0.2588, 0.7109], ["O", 0.0153, 0.9513, 0.8834], ["O", 0.9705, 0.8206, 0.5452], ["Hf", 0.8746, 0.5852, 0.8264], ["Mg", 0.4115, 0.0902, 0.8247], ["Hf", 0.3629, 0.2486, 0.6217], ["O", 0.7418, 0.6134, 0.5769], ["Hf", 0.7999, 0.7941, 0.5654], ["O", 0.1068, 0.6619, 0.7141], ["O", 0.7711, 0.9583, 0.9514], ["O", 0.63, 0.1164, 0.9795], ["Hf", 0.6171, 0.0948, 0.5523], ["O", 0.2136, 0.7069, 0.5004], ["O", 0.6471, 0.8852, 0.7856], ["Hf", 0.3231, 0.9729, 0.5826], ["O", 0.256, 0.6646, 0.7858], ["Hf", 0.9116, 0.3606, 0.9031], ["O", 0.5013, 0.9685, 0.9051], ["O", 0.9259, 0.4436, 0.6388], ["O", 0.6965, 0.7728, 0.5073], ["O", 0.4525, 0.665, 0.5655], ["Hf", 0.1218, 0.7953, 0.7614], ["O", 0.4052, 0.4135, 0.5869], ["O", 0.0114, 0.5041, 0.8714], ["O", 0.577, 0.918, 0.706], ["O", 0.5652, 0.5219, 0.5053], ["O", 0.3359, 0.2402, 0.7875], ["O", 0.7286, 0.8321, 0.6284], ["O", 0.8239, 0.9744, 0.7115], ["O", 0.3329, 0.5889, 0.6774], ["Hf", 0.3438, 0.6803, 0.6181], ["Mg", 0.3848, 0.3892, 0.914], ["O", 0.4394, 0.1586, 0.5708], ["O", 0.9993, 0.7846, 0.952], ["Mg", 0.5364, 0.5879, 0.7998], ["O", 0.5747, 0.5864, 0.6391], ["O", 0.5091, 0.6988, 0.7462], ["Hf", 0.5632, 0.5096, 0.5742], ["Hf", 0.5769, 0.9276, 0.6392], ["O", 0.8741, 0.3788, 0.4875], ["O", 0.7194, 0.6421, 0.7951], ["O", 0.9496, 0.9476, 0.624], ["O", 0.2585, 0.9581, 0.9494], ["Mg", 0.3631, 0.0885, 0.922], ["Mg", 0.0368, 0.3546, 0.7529], ["O", 0.3996, 0.9012, 0.8242], ["O", 0.5621, 0.1582, 0.8549], ["O", 0.9374, 0.2148, 0.5941], ["O", 0.4568, 0.2921, 0.6777], ["Mg", 0.0636, 0.5665, 0.6544], ["Hf", 0.9797, 0.0756, 0.7356], ["Hf", 0.0339, 0.2854, 0.651], ["Hf", 0.1932, 0.2723, 0.8317], ["Hf", 0.171, 0.5784, 0.8439], ["Hf", 0.1003, 0.6944, 0.5513], ["O", 0.2751, 0.8944, 0.7373], ["O", 0.2275, 0.8069, 0.5863], ["Hf", 0.9635, 0.042, 0.5697], ["O", 0.2031, 0.2909, 0.5114], ["O", 0.8924, 0.4461, 0.7766], ["O", 0.4065, 0.8423, 0.6397], ["O", 0.3212, 0.0131, 0.5125], ["O", 0.0127, 0.2341, 0.8655], ["Hf", 0.6628, 0.0628, 0.9037], ["O", 0.0145, 0.058, 0.5006], ["O", 0.3079, 0.457, 0.9633], ["O", 0.0505, 0.8984, 0.7064], ["O", 0.7786, 0.9881, 0.5559], ["O", 0.6305, 0.6175, 0.9772], ["Hf", 0.6828, 0.0389, 0.7502], ["Hf", 0.9482, 0.065, 0.84], ["Hf", 0.6398, 0.3241, 0.8559], ["O", 0.5415, 0.6966, 0.8585], ["O", 0.6184, 0.352, 0.7882], ["O", 0.0183, 0.9536, 0.7891], ["Hf", 0.7709, 0.3447, 0.7433], ["O", 0.2841, 0.1501, 0.8683], ["Mg", 0.8752, 0.852, 0.9109], ["O", 0.653, 0.2067, 0.7186], ["O", 0.0957, 0.1325, 0.6855], ["O", 0.378, 0.3986, 0.473], ["O", 0.7961, 0.687, 0.6962], ["Mg", 0.6401, 0.2706, 0.6543], ["O", 0.6985, 0.4416, 0.6948], ["O", 0.0252, 0.5439, 0.5169], ["O", 0.453, 0.2355, 0.9457], ["O", 0.5556, 0.0403, 0.4937], ["O", 0.6852, 0.3785, 0.6008], ["O", 0.0269, 0.687, 0.8101], ["Mg", 0.6701, 0.5793, 0.9045], ["O", 0.3256, 0.0691, 0.6418], ["Mg", 0.6853, 0.7457, 0.7421], ["O", 0.1522, 0.0492, 0.5751], ["Mg", 0.1794, 0.1166, 0.5149], ["O", 0.4939, 0.0758, 0.7636], ["Hf", 0.2423, 0.5331, 0.7344], ["O", 0.7251, 0.2287, 0.5178], ["O", 0.7657, 0.2264, 0.8958], ["Hf", 0.4173, 0.8041, 0.8858], ["Mg", 0.1361, 0.8534, 0.9157], ["O", 0.4541, 0.7514, 0.9495], ["O", 0.7761, 0.9701, 0.8629], ["O", 0.1803, 0.5746, 0.597], ["O", 0.4237, 0.4615, 0.75], ["Hf", 0.9018, 0.8317, 0.6701], ["Hf", 0.4749, 0.2754, 0.7467], ["O", 0.8027, 0.702, 0.8786], ["Mg", 0.2283, 0.417, 0.5615], ["O", 0.1587, 0.4414, 0.7895], ["Hf", 0.4481, 0.8748, 0.7595], ["O", 0.627, 0.1012, 0.6253], ["O", 0.8238, 0.1261, 0.7843], ["Mg", 0.5205, 0.783, 0.5234], ["O", 0.2422, 0.7286, 0.8809], ["O", 0.8658, 0.8891, 0.4646], ["O", 0.5385, 0.4456, 0.8848], ["O", 0.407, 0.8393, 0.4738], ["Mg", 0.8291, 0.3367, 0.5623], ["O", 0.1255, 0.1243, 0.9879], ["Mg", 0.2095, 0.9894, 0.6838], ["Mg", 0.6934, 0.7972, 0.839], ["O", 0.9792, 0.3025, 0.9599]]}, "definitions": "The barrier for holes is the channel's valence edge less the insulator's, and that for electrons is the insulator's conduction edge less the channel's. By our own rule, the glass's valence edge passes over one filled level for every 20 anions, which in oxides usually puts it 0.2 to 0.7 eV under the highest, and with nitrogen can put it further. Its conduction edge passes over up to as many empty levels that are spread over fewer than ten atoms.", "run_times": ["r²SCAN and HSE06 on the channel's crystal in our DFT code (8 atoms): 26 s on 16 vCPUs (Intel Xeon).", "melt, quench and vibrations of the glass with PET-MAD, 6 runs (104 atoms): 1,534 to 2,556 s each on 4 vCPUs (AMD EPYC).", "r²SCAN relaxation of the glass in our DFT code, 6 runs (104 atoms): 89 to 651 s each on 16 vCPUs (AMD EPYC, Intel Xeon).", "levels of the glass in our DFT code, once with HSE06 and twice with dielectric-dependent PBE0, 6 runs (104 atoms): 507 to 1,567 s each on 16 vCPUs (AMD EPYC, Intel Xeon).", "melt and quench of the insulator on the channel with PET-MAD, 10 runs (221 atoms): 489 to 1,217 s each on 16 vCPUs (AMD EPYC, Intel Xeon).", "r²SCAN relaxation of the stack in our DFT code, 10 runs (221 atoms): 156 to 453 s each on 16 vCPUs (AMD EPYC, Intel Xeon)."]}